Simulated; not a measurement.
{"formula": "LiBO2", "space_group": "I-42d", "property": "point defect", "of": {"defect": "Be on B's site"}, "method": {"name": "HSE06 supercell at one k-point, with the atoms held where r²SCAN left them after a search in PBEsol, and corrected for its size", "program": "VASP 6.6.1, with our DFT code for the band gap and the permittivities, and pydefect 0.10.1 for the correction", "known_error": "Only two deep acceptors' levels were checked, which were 0.06 and 0.13 eV deeper than measured; it binds localised holes less deeply than our study in r²SCAN, by up to 2 eV in the widest gaps."}, "notes": ["Charges from +3 to −1 were calculated, in a supercell of 128 atoms whose images lie 10.6 Å apart. There, at one mean-value k-point, away from Γ, VASP relaxed 17 defect structures with PBEsol, and then, with r²SCAN, the best at each charge that the defect held. A relaxation stops, often at its first step in the second functional, once it is predicted to gain under 4 meV more in the first or 8 meV in the second, and that gain is counted. One that runs out of steps may have up to 50 meV left. The size correction (after Kumagai and Oba) uses a static permittivity of 6.5 to 9.9 by axis.", "This Be has no valence electron left to give once the defect's charge is −1, so at +1 the further holes are on the host's atoms. Only the nearest neighbours are listed, so longer bonds may be left out.", "The remaining notes are on the crystal's structure and ground state.", "The measured crystal that matches it was made under high pressure, and may be only metastable at normal pressure.", "The gap in r²SCAN is typically 20 to 30% too narrow, by our tests."], "caution": "Some of these results are doubtful; see the notes after them.", "values": {"host_band_gap_eV": 9.21, "stable_charges": [1, -1], "transition_levels": [{"charges": "+1/-1", "above_valence_band_eV": 1.18, "below_conduction_band_eV": 8.03}]}, "structure": {"cell": {"a": 4.177, "c": 6.535}, "sites": [["Li", "4a", 0, 0, 0], ["B", "4b", 0, 0, 0.5], ["O", "8d", 0.3412, 0.25, 0.125]], "relaxed_in": "r²SCAN", "starting_structure": "a measured one from the Crystallography Open Database"}, "ground_state": {"method": "r²SCAN", "program": "our DFT code", "energy_above_hull_meV_per_atom": 0, "magnetic_order": "none"}, "notes_on_the_results": {"notes": ["VASP then ran HSE06 on three of the defect's structures and on the perfect cell, with the atoms held. Those are the states that were stable in r²SCAN or might become so, and the hybrid hasn't tested any other charge. The valence-band top is the perfect cell's highest level, moved by r²SCAN's step from its k-point to the true top, and the gap of 9.2 eV is HSE06's by our DFT code.", "As the Fermi level rises through the gap, the defect's charge goes from +1 to −1. (+1/−1) lies 1.18 eV above the valence-band top and 8.03 eV below the conduction-band bottom. It takes more than one electron at once (negative U), and there the charge 0 lies 0.18 eV higher.", "Counting from the valence-band top, the study from r²SCAN's energies, in the same gap, has (+1/0) unsettled at 0.40 eV; (0/−1) at 1.97 eV. That study's energy at a charge of 0 isn't plain r²SCAN's, whose self-interaction tends to spread a carrier. The trapped hole's energy is taken from its orbital, as calculated in the same structure without that carrier.", "At a charge of −1, it has 4 O at 1.61 Å, where B had 4 O at 1.48 Å. At a charge of +1, it has 4 O at 1.50 to 1.79 Å, where B had 4 O at 1.48 Å, and lies 0.3 Å off the site, and one O atom has moved 0.8 Å off its site, and two O have formed a bond of 1.52 Å.", "At a charge of +1, HSE06 leaves a force of 0.9 eV/Å, net of any in the perfect cell, on an atom, so that state might gain up to some tenths of an eV by relaxing. With self-interaction taken out, the study in r²SCAN traps a hole 1.97 eV from the valence-band top, at a charge of 0. Methods can differ by half an eV or more on such a carrier, even on one structure.", "HSE06 often makes so wide a gap too narrow, by a few tenths of an eV or, in the widest, by over 2 eV, so levels may lie further from one edge or both than is given, and one just inside the true gap may be missed."]}, "run_times": {"this_property": ["Our DFT code, r²SCAN single point (8 atoms, 144 k-points): 5 s on 4 vCPUs (AMD EPYC).", "Our DFT code, HSE06 single point with band energies (8 atoms, 5×5×5 k-mesh, bands at 3 k-points): 12 s on 16 vCPUs (AMD EPYC).", "Our DFT code, r²SCAN single point with band energies (8 atoms, 7×7×7 k-mesh, bands at 4 k-points): 5 s on 4 vCPUs (AMD EPYC).", "Our DFT code, r²SCAN DFPT Γ-point phonons, permittivity and Born charges with their ground state (8 atoms, 144 k-points, further k-points of its own for the field's response): 16 s on 4 vCPUs (AMD EPYC).", "pydefect, finite-size charge corrections, 27 runs: 2 to 4 s each on 4 vCPUs (AMD EPYC), summing to 71 s.", "Its runs, timed or not, include those on the perfect crystal, and the semilocal search for the defect's structures."]}}